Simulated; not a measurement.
{"formula": "MnAlO3", "space_group": "P-1", "property": "altermagnetism and spin splitting", "method": {"name": "r²SCAN+U (U = 1.7 eV on Mn)", "program": "dft", "known_error": "Its classing of a given order agreed with a second analysis for all 137 antiferromagnets in our tests, so it is as sure as the calculated order and structure."}, "notes": ["The remaining notes are on the crystal's structure and ground state.", "In our tests on oxides, the gap in r²SCAN with a U missed measured ones by 0.5 eV on average, and was about as often too wide as too narrow.", "r²SCAN+U can choose the wrong magnetic order, or give one to a crystal that really has none."], "values": {"is_altermagnet": false, "largest_spin_moment_within_a_sphere_μB": 3.28}, "structure": {"cell": {"a": 4.793, "b": 4.921, "c": 5.175, "alpha": 63.66, "beta": 88.92, "gamma": 62.39}, "sites": [["Mn", "2i", 0.1436, 0.216, 0.4415], ["Al", "2i", 0.351, 0.8001, 0.0444], ["O", "2i", 0.0528, 0.9972, 0.2458], ["O", "2i", 0.2856, 0.2655, 0.7592], ["O", "2i", 0.4141, 0.3517, 0.2182]], "relaxed_in": "r²SCAN+U (U = 1.7 eV on Mn)", "starting_structure": "a calculated one from the Materials Project"}, "ground_state": {"method": "r²SCAN+U", "program": "dft", "energy_above_hull_meV_per_atom": 45, "magnetic_order": "antiferromagnetic"}, "notes_on_the_results": {"notes": ["In the calculated order, spins are opposed in all of the Mn–Mn pairs at 2.82 Å and in all at 2.88 Å. The real crystal's pattern can be another.", "It isn't an altermagnet, since an inversion takes one spin's atoms to the other's, which makes the two spins' bands the same at every k-point. None of the orders that were searched is one."]}}